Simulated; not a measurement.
{"formula": "BaPdF4", "space_group": "Fddd", "property": "Bader charges", "method": {"name": "r²SCAN, with Bader's analysis of the density", "program": "our DFT code", "known_error": "In our tests on over 100 crystals, our DFT code's and VASP's mean charges of an element differed by 0.01 e in the median, and by about 0.3 e at most, in perchlorates, where our DFT code's match a calculation with all the electrons."}, "notes": ["A Bader charge is not an oxidation state: in a salt it's usually smaller, and in an alloy it also counts how the atoms share the space.", "Our own script averages the atoms' charges, and gives any maximum of the density on a bond between two like atoms of a non-metal or metalloid to those atoms.", "The remaining notes are on the crystal's structure and ground state.", "In our tests on compounds of Rh, Ir, Pd, Pt or Au with oxygen or a halogen, the gap in r²SCAN was typically 30 to 50% narrower than HSE06's, which may itself be too wide."], "caution": "The crystal's structure or ground state is in some doubt; see the notes after the results.", "structure": {"origin_choice": 2, "cell": {"a": 7.407, "b": 9.3, "c": 11.935}, "sites": [["Ba", "8a", 0.125, 0.125, 0.125], ["Pd", "8b", 0.125, 0.125, 0.625], ["F", "32h", 0.07, 0.354, 0.9904]], "relaxed_in": "r²SCAN", "starting_structure": "a calculated one from the Alexandria database"}, "values": {"mean_charges_e": {"Ba": 1.74, "Pd": 1.15, "F": -0.72}, "mean_basin_volumes_Å3": {"Ba": 24.4, "Pd": 17.4, "F": 14.9}}, "ground_state": {"method": "r²SCAN", "program": "our DFT code", "energy_above_hull_meV_per_atom": 75, "magnetic_order": "none"}, "notes_on_the_results": {"notes": ["The remaining notes are on the crystal's structure and ground state.", "The crystal lies 75 meV per atom above another structure of this formula, one from the Materials Project in space group I4/mcm."]}, "run_times": {"this_property": ["Our DFT code, r²SCAN single point with Bader charges (12 atoms, 192 k-points): 14 s on 4 vCPUs (AMD EPYC)."]}}